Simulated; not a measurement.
{"formula": "BiAlO3", "space_group": "Pmc2_1", "property": "Seebeck coefficient against doping and temperature", "of": {"carriers": "electrons"}, "method": {"name": "Boltzmann equation at a constant relaxation time, on r²SCAN's bands with spin–orbit coupling", "program": "The DFT code and BoltzTraP2 26.3.1", "known_error": "In our only tests with gaps over 1 eV in r²SCAN, on three oxides and TiCoSb, whose gaps reach 2.2 eV, it fell short of all 14 measured coefficients, typically by a third."}, "notes": ["BoltzTraP2 interpolated the bands from 235 k-points that symmetry leaves distinct, and misses further points near the edges by about 2 meV.", "Each mass is that of one parabolic band with as many electrons and the same conductivity or Seebeck coefficient.", "The values without an axis are for grains of all orientations side by side.", "While one sign of carrier conducts, the coefficient depends on how the relaxation time changes with energy, and not on its length. The second set of values has scattering in proportion to the density of states, which in doped crystals missed measurements by more, nearly always falling short, and sometimes had the wrong sign.", "The highest power factor is sought among the dopings of 10¹⁷ to 10²¹ per cm³ that give the coefficient the carriers' own sign, and leave the Fermi level within 0.5 eV of the gap.", "Doping only moves the Fermi level in the static crystal's bands, which is crude at 10²¹ per cm³. Phonon drag and polarons are left out, and whether the crystal can be so doped or so heated isn't calculated.", "The remaining notes are on the crystal's structure and ground state.", "With spin–orbit coupling a gap in r²SCAN is usually too narrow, so it needn't be nearer the real one than the gap without."], "caution": "The crystal's structure or ground state is in some doubt; see the notes after the results.", "structure": {"cell": {"a": 3.637, "b": 5.593, "c": 5.75}, "sites": [["Bi", "2a", 0, 0.1952, 0], ["Al", "2b", 0.5, 0.2953, 0.4372], ["O", "2a", 0, 0.2381, 0.3819], ["O", "2b", 0.5, 0.0222, 0.6247], ["O", "2b", 0.5, 0.4635, 0.144]], "relaxed_in": "r²SCAN", "starting_structure": "a calculated one from the Alexandria database"}, "values": {"net_doping_per_cm3": [1e+18, 1e+19, 1e+20, 1e+21], "seebeck_coefficient_microvolt_per_K": {"300 K": [-444, -250, -90, -21], "600 K": [-534, -337, -155, -44], "900 K": [-587, -390, -200, -66]}, "seebeck_coefficient_with_scattering_by_density_of_states_microvolt_per_K": {"300 K": [-399, -210, -61, -4], "600 K": [-486, -291, -113, -8], "900 K": [-535, -338, -151, -15]}, "seebeck_coefficient_by_axis_microvolt_per_K": {"a": {"300 K": [-450, -255, -91, -22], "600 K": [-537, -340, -156, -45], "900 K": [-589, -392, -202, -69]}, "b": {"300 K": [-443, -248, -84, -20], "600 K": [-528, -331, -149, -41], "900 K": [-580, -383, -194, -62]}, "c": {"300 K": [-438, -247, -96, -22], "600 K": [-538, -342, -161, -45], "900 K": [-593, -396, -206, -68]}}, "conductivity_over_relaxation_time_1e18_per_ohm_m_s": {"300 K": [0.058, 0.58, 5.7, 46], "600 K": [0.057, 0.57, 5.6, 46], "900 K": [0.056, 0.56, 5.5, 44]}, "conductivity_over_relaxation_time_by_axis_1e18_per_ohm_m_s": {"a": {"300 K": [0.058, 0.58, 6.0, 49], "600 K": [0.059, 0.59, 5.9, 49], "900 K": [0.058, 0.58, 5.7, 47]}, "b": {"300 K": [0.067, 0.67, 6.3, 45], "600 K": [0.064, 0.63, 6.1, 45], "900 K": [0.06, 0.6, 5.8, 43]}, "c": {"300 K": [0.05, 0.49, 4.9, 44], "600 K": [0.049, 0.49, 5.0, 43], "900 K": [0.049, 0.49, 4.9, 42]}}, "fermi_level_above_the_conduction_band_bottom_eV": {"300 K": [-0.07, 0.0, 0.11, 0.47], "600 K": [-0.19, -0.07, 0.09, 0.46], "900 K": [-0.34, -0.16, 0.05, 0.45]}, "conductivity_mass_in_electron_masses": {"300 K": [0.48, 0.49, 0.49, 0.61], "600 K": [0.49, 0.49, 0.5, 0.62], "900 K": [0.51, 0.51, 0.52, 0.64]}, "seebeck_mass_in_electron_masses": {"300 K": [0.68, 0.68, 0.68, 0.71], "600 K": [0.68, 0.68, 0.69, 0.73], "900 K": [0.69, 0.69, 0.69, 0.76]}, "highest_power_factor_over_relaxation_time_1e10_W_per_m_K2_s": {"300 K": 4.9, "600 K": 14, "900 K": 24}, "doping_at_that_power_factor_per_cm3": {"300 K": 5e+19, "600 K": 1e+20, "900 K": 2e+20}, "seebeck_coefficient_at_that_power_factor_microvolt_per_K": {"300 K": -133, "600 K": -134, "900 K": -138}, "gap_of_these_bands_eV": 2.66}, "ground_state": {"method": "r²SCAN", "program": "dft", "energy_above_hull_meV_per_atom": 59, "magnetic_order": "none"}, "notes_on_the_results": {"notes": ["The bands have a gap of 2.66 eV, against a gap of 2.99 eV without spin–orbit coupling.", "Within 0.3 eV of their bottom, the conduction bands have minima at a point near k = (0, 0.5, 0.44) (2 valleys). Here k is in the reciprocal axes of the conventional cell. Valleys with a barrier of under 15 meV between them count as one.", "The remaining notes are on the crystal's structure and ground state.", "Another structure of this formula, one built by analogy with a form of BiGaO₃, in space group Pcca, lies 13 meV per atom below the crystal.", "Another structure of this formula, a measured one (COD 4002369) in space group R3c, lies 6 meV per atom below the crystal.", "Without spin–orbit coupling, a wide gap in r²SCAN of an oxide of Bi is typically within about 10% of the measured edge of absorption."]}, "run_times": {"this_property": ["r²SCAN+SOC single point with band energies, 3 runs (10 atoms, 72 k-points): from 9 s (bands at 70 k-points) to 24 s (bands at 127 k-points) on 16 vCPUs (Intel Xeon), summing to 48 s.", "r²SCAN+SOC single point with band energies (10 atoms, 72 k-points, bands at 9 k-points): 25 s on 4 vCPUs (Intel Xeon).", "BoltzTraP2, band interpolation and Boltzmann transport (10 atoms, 14 bands, 235 irreducible k-points): 23 s on 4 vCPUs (AMD EPYC).", "BoltzTraP2, band interpolation and search for valleys (10 atoms, 14 bands, 235 irreducible k-points): 14 s on 4 vCPUs (AMD EPYC).", "Together these used 17 vCPU-minutes."]}}